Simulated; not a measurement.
{"formula": "NiCr11S16", "space_group": "C2/m", "property": "plasma frequency and Fermi velocity", "method": {"name": "r²SCAN", "program": "The DFT code and BoltzTraP2 26.3.1", "known_error": "In our tests on 28 metals, its plasma frequencies missed the measured ones by 13% in the median and were mostly too high, most of all in the magnets Fe and FeSn, at 1.7 and 2.6 times the measured."}, "notes": ["BoltzTraP2 interpolated the bands from 931 irreducible k-points. The sums over the Fermi surface are at 300 K, without spin–orbit coupling. The plasma frequency is Drude's, unscreened. All electrons are taken to have one mean free path λ, which isn't calculated. Correlations that make electrons heavier are left out.", "These are the figures of the magnetic order that is given, and can change much with that order.", "The remaining notes are on the crystal's structure and ground state.", "Without a U, r²SCAN can turn an insulating sulfide or selenide with moments into a metal, as r²SCAN did GaV₄S₈ in our tests, though most such metals had no gap in HSE06 either.", "r²SCAN can give a metal moments that are too large, or that the real one lacks, and can choose the wrong order.", "r²SCAN's large moments on Cr made several metals' volumes over 5% too large in our tests."], "caution": "The crystal's structure or ground state is in some doubt; see the notes after the results.", "values": {"plasma_frequency_eV": 1.24, "rms_fermi_velocity_1e5_m_per_s": 2.09, "resistivity_times_mean_free_path_1e-16_ohm_m2": 74.2, "lowest_plasma_frequency_eV": 0.63, "highest_plasma_frequency_eV": 1.47, "resistivity_times_mean_free_path_along_best_axis_1e-16_ohm_m2": 54.7, "resistivity_times_mean_free_path_along_worst_axis_1e-16_ohm_m2": 241, "spin_polarisation_of_current_percent": 100}, "structure": {"cell": {"a": 12.645, "b": 3.467, "c": 21.321, "beta": 95.23}, "sites": [["Ni", "2a", 0, 0, 0], ["Cr", "2d", 0, 0.5, 0.5], ["Cr", "4i", 0.0632, 0, 0.3183], ["Cr", "4i", 0.1902, 0, 0.9318], ["Cr", "4i", 0.2523, 0, 0.2483], ["Cr", "4i", 0.3063, 0, 0.5722], ["Cr", "4i", 0.4406, 0, 0.1777], ["S", "4i", -0.0099, 0, 0.1111], ["S", "4i", 0.1052, 0, 0.7469], ["S", "4i", 0.1405, 0, 0.5036], ["S", "4i", 0.2434, 0, 0.3614], ["S", "4i", 0.2606, 0, 0.1352], ["S", "4i", 0.3601, 0, 0.9943], ["S", "4i", 0.391, 0, 0.7559], ["S", "4i", 0.4874, 0, 0.6148]], "relaxed_in": "r²SCAN", "starting_structure": "a calculated one from the Alexandria database"}, "ground_state": {"method": "r²SCAN", "program": "dft", "energy_above_hull_meV_per_atom": 14, "magnetic_order": "ferrimagnetic", "kind_of_order_is_decided_in_this_method": false}, "notes_on_the_results": {"notes": ["The plasma frequency is 1.47 eV at 7° from a, 1.44 along b and 0.63 at 7° from the normal to the ab plane, with a root mean square of 1.24.", "The resistivity times λ is 54.7 × 10⁻¹⁶ Ω m² along b, 55.6 at 9° from a and 241 at 9° from the normal to the ab plane, with a harmonic mean of 74.2.", "The mean plasma frequency is 1.24 eV for the majority spin and 0.00 eV for the minority spin, which add in squares. In these sums the two spins have 0.23 and 0.00 states per eV and atom. With one relaxation time, the current's spin polarisation is 100%, in favour of the majority spin.", "The remaining notes are on the crystal's structure and ground state.", "The magnetic order is undecided, since the lowest states are too close to rank with confidence.", "Against the structure on which the magnetic orders were first compared, the lowest one's relaxation strains the crystal by up to 1.9% and shifts atoms by up to 0.09 Å."]}, "run_times": {"this_property": ["r²SCAN single point with band energies, 14 runs (28 atoms, 192 k-points, spin-polarised): from 87 s (bands at 64 k-points) to 7.1 min (bands at 233 k-points) on 16 vCPUs, summing to 37 min.", "BoltzTraP2, band interpolation and Boltzmann transport, 4 runs (28 atoms, 9 bands): from 4 s (148 irreducible k-points) to 8 s (931 irreducible k-points) on 4 vCPUs (AMD EPYC), summing to 22 s.", "Together these used 9.8 vCPU-hours."]}}